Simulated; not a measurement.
{"formula": "Ag2As2O7", "space_group": "Fd-3m", "property": "a calculation that gave no result", "of": {"calculation": "the phonons' Boltzmann equation", "settings": {"functional": "r2SCAN", "temperature": 300, "grain": 100}}, "method": {"name": "the phonons' Boltzmann equation, for the crystal as relaxed in r²SCAN", "program": "dft"}, "notes": ["The remaining notes are on the crystal's structure and ground state.", "Without a U, r²SCAN can turn an insulating oxide or halide with moments into a metal.", "r²SCAN can give a metal moments that are too large, or that the real one lacks, and can choose the wrong order."], "caution": "The crystal's structure or ground state is in some doubt; see the notes after the results.", "structure": {"origin_choice": 2, "cell": {"a": 9.724}, "sites": [["Ag", "16c", 0, 0, 0], ["As", "16d", 0.5, 0.5, 0.5], ["O", "8a", 0.125, 0.125, 0.125], ["O", "48f", 0.4305, 0.125, 0.125]], "relaxed_in": "r²SCAN", "starting_structure": "a calculated one from the Open Quantum Materials Database"}, "ground_state": {"method": "r²SCAN", "program": "dft", "energy_above_hull_meV_per_atom": 92, "magnetic_order": "antiferromagnetic", "kind_of_order_is_decided_in_this_method": false}, "notes_on_the_results": {"notes": ["The conductivity isn't settled, since in 2 of the first 2 pairs of displaced supercells the electrons settled with other magnetic moments than the crystal's at rest. The supercells have other k-points and another smearing than the ground state, which can change a metal's moments too.", "The remaining notes are on the crystal's structure and ground state.", "Another structure of this formula, one built by analogy with a form of Cu₂As₂O₇, in space group C2/c, lies 44 meV per atom below the crystal.", "The magnetic order is undecided, since the states that were compared may fill their orbitals differently.", "In its magnetic order, a distortion shifts atoms by up to 0.03 Å, which is averaged out in the structure that is given."]}, "run_times": {"this_calculation": ["Drawing of randomly displaced supercells: 2 s on 4 vCPUs (AMD EPYC).", "r²SCAN single point, with its SCF unconverged, 2 runs (220 atoms, 12 k-points, spin-polarised): 3.2 to 4.6 h each on 32 vCPUs (Intel Xeon).", "r²SCAN single point, out of memory (220 atoms, 12 k-points, spin-polarised): 2 s on 32 vCPUs (Intel Xeon).", "r²SCAN single point, 3 runs (spin-polarised): from 3.2 min (132 atoms, 18 k-points) to 7.0 min (220 atoms, 12 k-points) on 16 vCPUs (AMD EPYC), summing to 16 min.", "Together these used 253 vCPU-hours."]}}